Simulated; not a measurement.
{"formula": "Ag2Ga2TeS3", "space_group": "C2", "property": "point defect", "of": {"defect": "Ga on Ag's site"}, "method": {"name": "HSE06 supercell at one k-point, with the atoms held where r²SCAN left them after a search in PBEsol, and corrected for its size", "program": "VASP 6.6.1, with our DFT code for the band gap and the permittivities, and pydefect 0.10.1 for the correction"}, "notes": ["Charges from +2 to 0 were calculated, in a supercell of 48 atoms whose images lie 10.7 Å apart. There, at one mean-value k-point, away from Γ, VASP relaxed eleven defect structures with PBEsol, and then, with r²SCAN, the best at each charge that the defect held. A relaxation stops, often at its first step in the second functional, once it is predicted to gain under 4 meV more in the first or 8 meV in the second, and that gain is counted. One that runs out of steps may have up to 50 meV left. The size correction (after Kumagai and Oba) uses a static permittivity of 9.7 to 10.4 by axis.", "Only the nearest neighbours are listed, so longer bonds may be left out.", "The remaining notes are on the crystal's structure and ground state.", "r²SCAN puts Cu's and Ag's filled d levels too high, so such a compound's gap is typically 0.6 to 1.1 eV too narrow, and can close."], "caution": "Some of these results are doubtful; see the notes after them.", "structure": {"cell": {"a": 12.124, "b": 5.797, "c": 6.044, "beta": 117.53}, "sites": [["Ag", "4c", 0.143, 0, 0.8735], ["Ga", "4c", 0.1292, 0.4557, 0.3928], ["Te", "2a", 0, 0.703, 0], ["S", "2b", 0, 0.2462, 0.5], ["S", "4c", 0.2492, 0.7123, 0.7033]], "relaxed_in": "r²SCAN", "starting_structure": "a calculated one, made by putting other elements into a structure from the Materials Project or the Crystallography Open Database and relaxing it with the learned potential PET-OMat"}, "values": {"host_band_gap_eV": 1.92, "stable_charges": [2, 0], "further_charges_may_be_stable": true, "transition_levels": [{"charges": "+2/0", "above_valence_band_eV": 1.06, "below_conduction_band_eV": 0.85}]}, "ground_state": {"method": "r²SCAN", "program": "our DFT code", "energy_above_hull_meV_per_atom": 25, "magnetic_order": "none"}, "notes_on_the_results": {"notes": ["VASP then ran HSE06 on three of the defect's structures and on the perfect cell, with the atoms held. Those are the states that were stable in r²SCAN or might become so, and the hybrid hasn't tested any other charge. The valence-band top is the perfect cell's highest level, moved by r²SCAN's step from its k-point to the true top, and the gap of 1.9 eV is HSE06's by our DFT code. These values leave out spin–orbit coupling, which narrows the ground state's gap by 0.02 eV.", "As the Fermi level rises through the gap, the defect's charge goes from +2 to 0. (+2/0) lies 1.06 eV above the valence-band top and 0.85 eV below the conduction-band bottom. It takes more than one electron at once (negative U), and there the charge +1 lies 0.10 eV higher. No negative state was found to be stable in the gap.", "Counting from the valence-band top, the study from r²SCAN's energies, in the same gap, has (+2/0) at 1.04 eV.", "At a charge of +2, it has 3 S at 2.36 to 2.40 Å and 1 Te at 2.59 Å, where Ag had 3 S at 2.55 to 2.59 Å and 1 Te at 2.79 Å. At a charge of 0, it has 3 S at 2.72 to 2.75 Å, 1 Te at 3.06 Å and 1 Ag at 3.10 Å, where Ag had 3 S at 2.55 to 2.59 Å and 1 Te at 2.79 Å, and lies 0.6 Å off the site.", "No run was made at a negative charge, since the search stops where PBEsol shows no level of the defect's own for more electrons, so such a state isn't ruled out."], "on_the_method": {"known_error": "This sort of defect wasn't checked systematically, but donors' levels deeper than 0.1 eV were 0.3 eV from measured ones on average, and anion vacancies' 0.5 eV."}}, "run_times": {"this_property": ["Our DFT code, r²SCAN single point (8 atoms, 60 k-points): 7 s on 4 vCPUs (Intel Xeon).", "Our DFT code, HSE06 single point with band energies (8 atoms, 75 k-points, bands at 3 k-points): 1.9 min on 16 vCPUs (Intel Xeon).", "Our DFT code, r²SCAN single point with band energies (8 atoms, 5×5×5 k-mesh, bands at 4 k-points): 16 s on 4 vCPUs (Intel Xeon).", "Our DFT code, r²SCAN DFPT Γ-point phonons, permittivity and Born charges with their ground state (8 atoms, 120 k-points, 8×8×8 k-mesh for the density and further k-points of its own for the field's response): 99 s on 16 vCPUs (AMD EPYC).", "pydefect, finite-size charge corrections, 10 runs: 2 to 4 s each on 4 vCPUs, summing to 24 s.", "Its runs, timed or not, include those on the perfect crystal, and the semilocal search for the defect's structures."]}}